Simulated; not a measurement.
{"formula": "LaVSi3", "space_group": "P6_3/mmc", "property": "magnetocrystalline anisotropy and orbital moments", "method": {"name": "r²SCAN with spin–orbit coupling, in the projected form, by second variation, summed by tetrahedra", "program": "dft", "known_error": "On 20 ferromagnetic metals in our tests, given their measured structures and orders, it had the measured easy direction for 16 and the anisotropy constant within a factor of two for 10, but another order can reverse its sign. r²SCAN has no unique form for spins that can tilt. On 60 random magnets with small cells, in the DFT code but with smearing, older PAW data and coarser k-meshes, the spin–orbit part in its multicollinear form, which we trust less, differed from the projected form's by a median of 21%, and had the other sign for 6. In the projected form, second variation came within 10% of self-consistent runs for 56 of the 58 of those that had both."}, "notes": ["The anisotropy is for 0 K, and includes the dipolar energy. We haven't tested the orbital moments against measurements."], "caution": "Some of these results are doubtful; see the notes after them.", "structure": {"cell": {"a": 6.089, "c": 5.701}, "sites": [["La", "2c", "1/3", "2/3", 0.25], ["V", "2a", 0, 0, 0], ["Si", "6h", 0.7998, 0.5996, 0.25]], "relaxed_in": "r²SCAN", "starting_structure": "a calculated one from the Alexandria database"}, "values": {"anisotropy_constant_MJ_per_m3": -0.029, "anisotropy_energy_meV_per_magnetic_atom": -0.016, "easy_plane_at_right_angles_to": "c", "direction_is_clear_of_the_k_point_error": true, "orbital_moments_μB": {"spins along c": {"V": -0.01}, "spins along a": {"V": -0.017}}}, "ground_state": {"method": "r²SCAN", "program": "dft", "energy_above_hull_meV_per_atom": 29, "magnetic_order": "antiferromagnetic"}, "notes_on_the_results": {"notes": ["In the calculated order, spins are opposed in all of the V–V pairs at 2.85 Å. The real crystal's pattern can be another.", "Spin–orbit coupling is added to the collinear state by second variation. In r²SCAN the spin moments within atomic spheres are V ±1.28 μB.", "The spins lie in the plane at right angles to c. Along c they cost 0.0165 meV per magnetic atom more, so K = −0.0288 MJ/m³, to within about 0.0040 from the k-points and how they are summed.", "In meV per magnetic atom, the energy along a less that along c is made of −0.0021 from spin–orbit coupling in second variation with smearing, −0.0009 from removing the smearing and −0.0135 from the dipolar fields between the atoms (without a sample's shape). Half the change in each element's spin–orbit energy is La −0.0074, V +0.0034, Si +0.0027. That splits what two elements cause together equally between them, and would add up to the first part if second order were exact.", "Orbital moments are means over a site's atoms, projected on orthogonalised (Löwdin) atomic orbitals, in second variation, and positive where parallel to the atom's spin.", "The elements' parts nearly cancel, so second variation may be far off a self-consistent result.", "The dipolar part is summed over the spin density of the run without spin–orbit coupling. It leaves out each atom's field on itself, taking an atom to be all the points that lie nearest to it. With touching spheres as the atoms, it would be −0.0143 meV per magnetic atom, in place of −0.0135.", "In its projected form, r²SCAN sees the spin density only along the direction that is being tested, so a tilt of the spins away from that direction has no exchange field.", "The finest k-mesh has 2,016 points. The directions' energies are summed on it by tetrahedra, which have no smearing but converge more slowly with the k-mesh. The density, the spin and orbital moments and the elements' shares have a Gaussian smearing of 0.1 eV. The PAW data and the cutoff, of 429 eV, are the defaults of the DFT code.", "The remaining notes are on the crystal's structure and ground state.", "Only some starts reach its moments, and DFT often gives such a metal moments that the real one lacks, so this one's may not be real."]}, "run_times": {"this_property": ["r²SCAN single point (10 atoms, 252 k-points, spin-polarised): 23 s on 4 vCPUs (Intel Xeon).", "NumPy and SciPy, dipolar sum over the spin density: 7 s on 4 vCPUs (Intel Xeon).", "r²SCAN single point with force-theorem magnetic anisotropy, continued from the converged state (10 atoms, 252 k-points, 2,016-point k-mesh for the non-self-consistent bands, spin-polarised): 2.9 min on 4 vCPUs (Intel Xeon).", "Together these used 14 vCPU-minutes."]}}